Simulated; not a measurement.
{"formula": "K2ZnH4", "space_group": "Pnma", "property": "Seebeck coefficient against doping and temperature", "of": {"carriers": "electrons"}, "method": {"name": "Boltzmann equation at a constant relaxation time, on HSE06's bands with spin–orbit coupling, as our own script fitted them to its levels and r²SCAN's", "program": "The DFT code and BoltzTraP2 26.3.1", "known_error": "In our only tests with gaps over 1 eV in r²SCAN, on three oxides and TiCoSb, whose gaps reach 2.2 eV, it fell short of all 14 measured coefficients, typically by a third. Our checks add no k-points between the lines that a note describes, so a value can occasionally be off by several times what they show, above all where many bands cross near an edge, as in a supercell."}, "notes": ["Each mass is that of one parabolic band with as many electrons and the same conductivity or Seebeck coefficient.", "The values without an axis are for grains of all orientations side by side.", "While one sign of carrier conducts, the coefficient depends on how the relaxation time changes with energy, and not on its length. The second set of values has scattering in proportion to the density of states, which in doped crystals missed measurements by more, nearly always falling short, and sometimes had the wrong sign.", "The highest power factor is sought among the dopings of 10¹⁷ to 10²¹ per cm³ that give the coefficient the carriers' own sign, and leave the Fermi level within 0.5 eV of the gap.", "Doping only moves the Fermi level in the static crystal's bands, which is crude at 10²¹ per cm³. Phonon drag and polarons are left out, and whether the crystal can be so doped or so heated isn't calculated.", "The remaining notes are on the crystal's structure and ground state.", "The gap in r²SCAN is typically 20 to 30% too narrow, by our tests."], "structure": {"cell": {"a": 7.74, "b": 5.769, "c": 10.156}, "sites": [["K", "4c", 0.0159, 0.25, 0.186], ["K", "4c", 0.3411, 0.25, 0.9064], ["Zn", "4c", 0.2621, 0.25, 0.5813], ["H", "4c", 0.194, 0.25, 0.4276], ["H", "4c", 0.4729, 0.25, 0.5906], ["H", "8d", 0.1842, 0.0181, 0.6534]], "relaxed_in": "r²SCAN", "starting_structure": "a calculated one from the Materials Project"}, "values": {"net_doping_per_cm3": [1e+18, 1e+19, 1e+20, 1e+21], "seebeck_coefficient_microvolt_per_K": {"300 K": [-577, -380, -190, -53], "600 K": [-661, -463, -267, -94], "900 K": [-707, -509, -312, -128]}, "seebeck_coefficient_with_scattering_by_density_of_states_microvolt_per_K": {"300 K": [-521, -327, -156, -34], "600 K": [-620, -422, -230, -65], "900 K": [-667, -468, -273, -91]}, "seebeck_coefficient_by_axis_microvolt_per_K": {"a": {"300 K": [-581, -383, -193, -48], "600 K": [-660, -462, -266, -91], "900 K": [-706, -508, -311, -128]}, "b": {"300 K": [-575, -378, -190, -57], "600 K": [-662, -464, -269, -94], "900 K": [-706, -508, -311, -122]}, "c": {"300 K": [-569, -372, -184, -56], "600 K": [-660, -462, -268, -104], "900 K": [-715, -517, -321, -144]}}, "conductivity_over_relaxation_time_1e18_per_ohm_m_s": {"300 K": [0.037, 0.37, 3.6, 34], "600 K": [0.035, 0.35, 3.5, 33], "900 K": [0.033, 0.33, 3.3, 31]}, "conductivity_over_relaxation_time_by_axis_1e18_per_ohm_m_s": {"a": {"300 K": [0.05, 0.5, 4.9, 46], "600 K": [0.048, 0.48, 4.8, 44], "900 K": [0.045, 0.45, 4.5, 42]}, "b": {"300 K": [0.045, 0.45, 4.4, 43], "600 K": [0.043, 0.43, 4.3, 41], "900 K": [0.041, 0.41, 4.1, 38]}, "c": {"300 K": [0.015, 0.15, 1.5, 13], "600 K": [0.014, 0.14, 1.4, 13], "900 K": [0.014, 0.14, 1.4, 13]}}, "fermi_level_above_the_conduction_band_bottom_eV": {"300 K": [-0.1, -0.04, 0.03, 0.19], "600 K": [-0.27, -0.15, -0.02, 0.18], "900 K": [-0.45, -0.27, -0.08, 0.16]}, "conductivity_mass_in_electron_masses": {"300 K": [0.77, 0.77, 0.79, 0.83], "600 K": [0.81, 0.81, 0.81, 0.86], "900 K": [0.84, 0.84, 0.85, 0.9]}, "seebeck_mass_in_electron_masses": {"300 K": [1.9, 1.9, 1.9, 1.8], "600 K": [1.8, 1.8, 1.8, 1.7], "900 K": [1.7, 1.7, 1.7, 1.6]}, "highest_power_factor_over_relaxation_time_1e10_W_per_m_K2_s": {"300 K": 14, "600 K": 34, "900 K": 53}, "doping_at_that_power_factor_per_cm3": {"300 K": 2e+20, "600 K": 4e+20, "900 K": 7e+20}, "seebeck_coefficient_at_that_power_factor_microvolt_per_K": {"300 K": -150, "600 K": -149, "900 K": -159}, "gap_of_these_bands_eV": 5.26}, "ground_state": {"method": "r²SCAN", "program": "dft", "energy_above_hull_meV_per_atom": 0, "magnetic_order": "none"}, "notes_on_the_results": {"notes": ["The bands are r²SCAN's, corrected by a fit to HSE06's own levels at 36 k-points. Near the edges the fit misses a point that is left out of it by about 2 meV, on average.", "The bands have a gap of 5.26 eV, against a gap of 4.65 eV in r²SCAN with spin–orbit coupling.", "Within 0.3 eV of their bottom, the conduction bands have minima at a point near k = (0, 0.36, 0) (2 valleys), at the zone-boundary point k = (0, 0.5, 0.5) (one valley, shared by 2 bands, 0.02 eV higher) and at a point near k = (0.25, 0, 0) (2 valleys, 0.11 eV higher). Here k is in the reciprocal axes of the conventional cell. Valleys with a barrier of under 15 meV between them count as one. Where two bands cross, the interpolation can make the crossing look like a valley.", "The sums count the calculated bands' states within 1.2 eV of the band edges, with BoltzTraP2's limit on the Fermi function's argument (fd._FD_XMAX) set to 60. For the second set, our script finds the mean squared velocity at each energy in bins of 0.005 meV, on up to eight randomly shifted k-meshes.", "BoltzTraP2 interpolated the bands from 598 k-points that symmetry leaves distinct, and misses further points near the edges by about 1 meV. The crystal's lattice planes lie up to 10.2 Å apart, so each k-point near a band edge was put on a line of 12 across the zone, at right angles to those planes. As a check, the sums were repeated with lines of half as many, and with a Fourier series that is smoother from one line to the next, each time with other random shifts. That changes the given tables of Seebeck coefficients and conductivities by 2% or less, with a coefficient's size taken as at least 86 μV/K and at most 500."]}, "run_times": {"this_property": ["r²SCAN+SOC single point with band energies, 9 runs (28 atoms, 24 k-points): from 19 s (bands at 4 k-points) to 88 s (bands at 85 k-points) on 16 vCPUs (Intel Xeon), summing to 7.3 min.", "Gaussian-process model of a hybrid's correction to the bands, 3 runs: 1 to 2 s each on 4 vCPUs (AMD EPYC), summing to 5 s.", "HSE06+SOC single point with band energies, 3 runs (28 atoms, 12 k-points, light settings): from 1.8 min (bands at 9 k-points) to 2.2 min (bands at 12 k-points) on 32 vCPUs (Intel Xeon), summing to 6.0 min.", "r²SCAN+SOC single point with band energies, 3 runs (28 atoms, 24 k-points): from 84 s (bands at 103 k-points) to 92 s (bands at 102 k-points) on 16 vCPUs (Intel Xeon), summing to 4.4 min.", "BoltzTraP2, band interpolation and Boltzmann transport, 3 runs (28 atoms, 19 bands): from 25 s (598 irreducible k-points) to 38 s (499 irreducible k-points) on 4 vCPUs (Intel Xeon), summing to 94 s.", "BoltzTraP2, band interpolation and search for valleys (28 atoms, 19 bands, 296 irreducible k-points): 7 s on 4 vCPUs (Intel Xeon).", "Together these used 6.4 vCPU-hours."]}}